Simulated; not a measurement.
{"formula": "Zr2IrPd", "space_group": "Amm2", "property": "optical response and colour of a metal", "method": {"name": "r²SCAN", "program": "dft", "known_error": "In our tests on 21 metals, its reflectance near 633 nm missed the measured one by 4 percentage points in the median, but by 19 to 28 in copper, TiN and AuAl₂, and in an earlier test by 38 in VN."}, "notes": ["The spectrum is that of independent particles, without local fields or spin–orbit coupling. The free electrons' damping isn't calculated, but taken as 0.1 eV. The transitions between bands are smeared by 0.1 eV, and their lifetimes, which would smooth peaks and dips, are left out.", "A reflectance is a flat surface's at normal incidence, and the colour is that of its mirror reflection in daylight. They and ε are means over polarisations. The film is free-standing and has that mean ε, and the sunlight is AM1.5G. The sphere is far smaller than the wavelength, and a value for a range is a mean over photon energy.", "The lowest plasmon is taken as the first energy at which ε₁ rises through zero with an ε₂ under 2, or under 5 if that zero is sharp. The strongest peak of energy loss can lie far higher. Over 8 eV ε₁ often grazes zero, so the plasmon can be many eV wide, and another zero could have counted. Its energy hasn't been tested against measurement."], "structure": {"cell": {"a": 4.401, "b": 3.263, "c": 10.337}, "sites": [["Zr", "2a", 0, 0, 0], ["Zr", "2b", 0.5, 0, 0.283], ["Ir", "2a", 0, 0, 0.7344], ["Pd", "2b", 0.5, 0, 0.5518]], "relaxed_in": "r²SCAN", "starting_structure": "a calculated one from the Open Quantum Materials Database"}, "values": {"unscreened_plasma_energy_of_free_electrons_eV": 3.96, "least_unscreened_plasma_energy_over_polarisations_eV": 3.31, "polarisation_of_plasmon_and_onset": "along b", "lowest_plasmon_eV": 12.41, "interband_onset_eV": null, "reflectance_percent": {"450 nm": 49, "550 nm": 51, "633 nm": 55, "650 nm": 54}, "permittivity_at_633_nm": {"ε1": 2.1, "ε2": 22}, "interband_ε2": {"0.5 eV": 76, "0.75 eV": 50, "1 eV": 30, "1.25 eV": 26, "1.5 eV": 25, "2 eV": 21, "3 eV": 16, "5 eV": 12}, "colour_CIELAB": {"L*": 77, "a*": 2, "b*": 2, "C*": 3}, "sunlight_absorbed_by_an_opaque_piece_percent": 44, "daylight_through_a_10_nm_film_percent": 24, "width_of_hyperbolic_range_eV": 0.0, "absorption_of_a_small_sphere_in_water_um2_per_um3": {"400 to 700 nm": 13, "700 to 1350 nm": 5.3}, "mean_interband_ε2_from_800_to_2500_nm": 38}, "ground_state": {"method": "r²SCAN", "program": "dft", "energy_above_hull_meV_per_atom": 18, "magnetic_order": "none"}, "notes_on_the_results": {"notes": ["The free electrons' plasma energy is 3.96 eV (4.2 along a, 4.3 along b and 3.3 along c). The plasmon is given for light polarised along b, where the crystal conducts best. That polarisation's ε₁ first rises through zero at 1.39 eV, but with an ε₂ of 34 that is too damped to count as a plasmon. The lowest zero that is sharp, or has little loss, is the plasmon at 12.41 eV.", "For light polarised along b, the ε₂ of the transitions between bands is already over 1 at 0.3 eV, the lowest energy that is looked at, so no onset is given. A clear window, in which it stays under 1 just above the plasmon, is looked for only where the plasmon lies under 5 eV.", "At 633 nm, by axis, ε is 6.0 + 19i along a, −6.4 + 23i along b and 6.6 + 24i along c. Depending on the polarisation, it reflects 49% along a, 62% along b and 53% along c, a contrast of 13 points.", "The absorption of a small sphere of it in water has no strong, clear peak between 0.5 and 5 eV, but rises to 46 μm² per μm³ by 5 eV. The sphere's plasmon needs ε₁ near −3.5 and a small ε₂.", "From 0.97 eV to 3.19 eV, ε₁ is negative for one polarisation and positive for another, and that is the widest of several such stretches. But to count as hyperbolic it has to be larger in size than ε₂ in both, and no such range is 0.05 eV wide. Within that stretch it comes nearest at 2.08 eV, where ε is 6.5 + 18i along a, −6.1 + 20i along b and 3.8 + 21i along c.", "The remaining notes are on the crystal's structure and ground state.", "The crystal lies 18 meV per atom above another structure of this formula, one built by analogy with a form of Zr₂IrZn, in space group P2_1/m."]}, "run_times": {"this_property": ["r²SCAN single point with independent-particle optics (4 atoms, 756 k-points, 378-point k-mesh for the optics, 73 bands, k·p interpolation between the k-points): 76 s on 4 vCPUs (Intel Xeon)."]}}